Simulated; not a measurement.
{"formula": "ZrPtZn5", "space_group": "P4/mmm", "property": "surface energy and work function", "of": {"face": "(1 0 0)", "termination": "half a plane of Zn, with ZrPtZn2 at 2.15 Å beneath it as cut"}, "method": {"name": "r²SCAN on a slab", "program": "dft", "known_error": "In our r²SCAN tests, work functions were 0.2 eV too low on average and up to 0.7 (37 faces of 16 crystals), and five elements' mean surface energies within 21% of measurement; compounds' are untested."}, "notes": ["The surface stress is rough: in our test on one face of a metal, it went from 0.8 to 1.9 N/m with the mesh and the thickness.", "The cut leaves half of one plane on each side, and a face that ends in a whole plane can have very different values.", "The cut breaks 33.2 Zn–Zn (2.72 to 3.04 Å), 14.7 Zr–Zn (2.80 to 3.04 Å) and 7.4 Pt–Zn (2.54 Å) bonds per nm², for the two new faces together.", "The slab is bare and stoichiometric. A learned potential (PET-OMat) chose its cut and starting positions, from which r²SCAN relaxed it. A reconstruction may have been missed, and no other thickness was tried.", "The values leave out spin–orbit coupling."], "values": {"surface_energy_J_per_m2": 1.52, "work_function_eV": 4.08, "tensile_surface_stress_averaged_over_directions_N_per_m": -0.9, "outer_atoms_move_out_from_slab_middle_A": {"Zn": -0.31}}, "structure": {"cell": {"a": 4.293, "c": 6.323}, "sites": [["Zr", "1a", 0, 0, 0], ["Pt", "1b", 0, 0, 0.5], ["Zn", "1c", 0.5, 0.5, 0], ["Zn", "4i", 0, 0.5, 0.285]], "relaxed_in": "r²SCAN", "starting_structure": "a calculated one from the Alexandria database", "slab": {"atoms": 56, "thickness_A": 17.2, "surface_cell": {"a": 6.32, "b": 8.59, "gamma": 90.0}}}, "ground_state": {"method": "r²SCAN", "program": "dft", "energy_above_hull_meV_per_atom": 25, "magnetic_order": "none"}, "notes_on_the_results": {"notes": ["Another cut of this face gives 1.5 J/m², as the mean of its two sides."]}, "run_times": {"this_property": ["The learned potential PET-OMat, first guess at the structure, which DFT may not use (7 atoms): 8 s on 4 vCPUs (AMD EPYC).", "The learned potential PET-OMat, screening and relaxations of candidate slabs, 3 runs (at most 112 atoms): from 56 s (1 face) to 6.1 min (13 faces) on 16 vCPUs, summing to 8.6 min.", "r²SCAN relaxation in a fixed cell, 4 runs (cell with vacuum): from 24 s (21 atoms, 81 k-points, 4 steps) to 4.0 min (56 atoms, 30 k-points, 5 steps) on 16 vCPUs, summing to 6.6 min.", "r²SCAN relaxation in a fixed cell (28 atoms, 54 k-points, cell with vacuum, 4 steps): 84 s on 4 vCPUs (AMD EPYC 9R45).", "r²SCAN single point, 6 runs: from 15 s (7 atoms, 1,859 k-points) to 2.7 min (28 atoms, 117 k-points, cell with vacuum) on 4 vCPUs, summing to 8.1 min.", "r²SCAN single point, 4 runs: from 19 s (21 atoms, 169 k-points, cell with vacuum) to 2.0 min (56 atoms, 63 k-points, cell with vacuum) on 16 vCPUs, summing to 3.4 min.", "Together these used 5.6 vCPU-hours.", "These runs were for 5 cuts of its faces together."]}}